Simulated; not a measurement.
{"formula": "Sr3In2P4", "space_group": "Pnnm", "property": "point defect", "of": {"defect": "Sn on In's site"}, "method": {"name": "HSE06 supercell at one k-point, with the atoms held where r²SCAN+rVV10 left them after a search in PBEsol, and corrected for its size", "program": "VASP 6.6.1, with our DFT code for the band gap and the permittivities, and pydefect 0.10.1 for the correction"}, "notes": ["Charges from +1 to −1 were calculated, in a supercell of 72 atoms whose images lie 11.0 Å apart. There, at one mean-value k-point, away from Γ, VASP relaxed eleven defect structures with PBEsol, and then, with r²SCAN+rVV10, the best at each charge that the defect held. A relaxation stops, often at its first step in the second functional, once it is predicted to gain under 4 meV more in the first or 8 meV in the second, and that gain is counted. One that runs out of steps may have up to 50 meV left. The size correction (after Kumagai and Oba) uses a static permittivity of 14.8 to 17.5 by axis.", "Only the nearest neighbours are listed, so longer bonds may be left out.", "A shallow level's depth isn't the hybrid's own, since the model takes its mass and permittivity from the study in r²SCAN."], "caution": "The crystal's structure or ground state is in some doubt; see the notes after the results.", "values": {"host_band_gap_eV": 1.33, "stable_charges": [1, 0], "further_charges_may_be_stable": true, "transition_levels": [{"charges": "+1/0", "above_valence_band_eV": 1.32, "below_conduction_band_eV": 0.01, "kind": "shallow donor"}]}, "structure": {"cell": {"a": 6.849, "b": 16.289, "c": 4.297}, "sites": [["Sr", "2a", 0, 0, 0], ["Sr", "4g", 0.2883, 0.1985, 0], ["In", "4g", 0.1341, 0.4146, 0], ["P", "4g", 0.2388, 0.5676, 0], ["P", "4g", 0.2453, 0.8339, 0]], "relaxed_in": "r²SCAN+rVV10", "starting_structure": "a calculated one from the Materials Project"}, "ground_state": {"method": "r²SCAN+rVV10", "program": "our DFT code", "energy_above_hull_meV_per_atom": 0, "magnetic_order": "none"}, "notes_on_the_results": {"notes": ["VASP then ran HSE06 on four of the defect's structures and on the perfect cell, with the atoms held. Those are the states that were stable in r²SCAN or might become so, and the hybrid hasn't tested any other charge. The valence-band top is the perfect cell's highest level, moved by r²SCAN's step from its k-point to the true top, and the gap of 1.3 eV is HSE06's by our DFT code.", "As the Fermi level rises through the gap, the defect's charge goes from +1 to 0. (+1/0) is shallow: no deeper state of its electron was found, and a hydrogen-like model with a calculated band mass of 0.2 free-electron masses binds it by roughly 0.011 eV. No negative state was found to be stable in the gap (but no starting structure put a second electron into the first one's distortion).", "Counting from the valence-band top, the study from r²SCAN+rVV10's energies, in the same gap, has (+1/0) at 1.20 eV. That study's energy at a charge of 0 isn't plain r²SCAN's, whose self-interaction tends to spread a carrier. The trapped electron's energy is taken from its orbital, as calculated in the same structure without that carrier. Not all of that study's levels are settled.", "At a charge of +1, it has 4 P at 2.50 to 2.59 Å, where In had 4 P at 2.57 to 2.65 Å.", "The remaining notes are on the crystal's structure and ground state.", "Learned potentials relaxed some other structures of this formula and put them higher, and DFT didn't calculate them, so one may still be lower.", "At its size, the gap in r²SCAN+rVV10 is typically 20 to 40% too narrow, by our tests, and can be under half the real one."], "on_the_method": {"known_error": "Twenty donors' levels were 0.13 eV from measured ones on average, but the eight deeper than 0.1 eV were 0.3 off and the worst 1.2."}}, "run_times": {"this_property": ["Our DFT code, r²SCAN single point, 2 runs (18 atoms): 14 s (24 k-points) and 25 s (84 k-points) on 4 vCPUs (AMD EPYC).", "Our DFT code, r²SCAN single point with band energies (18 atoms, 24 k-points, bands at 44 k-points): 10 s on 16 vCPUs (AMD EPYC).", "Our DFT code, r²SCAN single point with band energies (18 atoms, 24 k-points, bands at 4 k-points): 10 s on 4 vCPUs (AMD EPYC).", "Our DFT code, HSE06 single point (18 atoms, 30 k-points): 86 s on 32 vCPUs (AMD EPYC).", "Our DFT code, r²SCAN single point with band energies (18 atoms, 64 k-points, bands at 4 k-points): 21 s on 4 vCPUs (AMD EPYC).", "Our DFT code, r²SCAN DFPT Γ-point phonons, permittivity and Born charges with their ground state (18 atoms, 48 k-points, 234-point k-mesh for the density and further k-points of its own for the field's response): 3.0 min on 16 vCPUs (AMD EPYC).", "pydefect, finite-size charge corrections, 18 runs: 2 to 4 s each on 4 vCPUs (AMD EPYC), summing to 46 s.", "Its runs, timed or not, include those on the perfect crystal, and the semilocal search for the defect's structures."]}}